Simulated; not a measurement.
{"formula": "Y2Mn2B2C", "space_group": "C2/m", "property": "magnetocrystalline anisotropy and orbital moments", "method": {"name": "r²SCAN with spin–orbit coupling, in the projected form, by second variation, summed by tetrahedra", "program": "dft", "known_error": "On 20 ferromagnetic metals in our tests, given their measured structures and orders, it had the measured easy direction for 16 and the anisotropy constant within a factor of two for 10, but another order can reverse its sign. r²SCAN has no unique form for spins that can tilt. On 60 random magnets with small cells, in the DFT code but with smearing, older PAW data and coarser k-meshes, the spin–orbit part in its multicollinear form, which we trust less, differed from the projected form's by a median of 21%, and had the other sign for 6. In the projected form, second variation came within 10% of self-consistent runs for 56 of the 58 of those that had both."}, "notes": ["The anisotropy field is 2K/M, the magnetic hardness is √(K/μ₀M²), and the bound on the energy product is for a coercivity as large as that field.", "The anisotropy is for 0 K, and includes the dipolar energy. We haven't tested the orbital moments against measurements.", "The remaining notes are on the crystal's structure and ground state.", "r²SCAN can give a metal moments that are too large, or that the real one lacks, and can choose the wrong order."], "structure": {"cell": {"a": 10.304, "b": 3.555, "c": 6.445, "beta": 124.87}, "sites": [["Y", "4i", 0.4372, 0, 0.684], ["Mn", "4i", 0.2056, 0, 0.0897], ["B", "4i", 0.1857, 0, 0.7437], ["C", "2a", 0, 0, 0]], "relaxed_in": "r²SCAN", "starting_structure": "a calculated one from the Alexandria database"}, "values": {"anisotropy_constant_MJ_per_m3": 0.95, "anisotropy_energy_meV_per_magnetic_atom": 0.29, "easy_axis": "[0.92 0 1]", "hard_axis": "b", "direction_is_clear_of_the_k_point_error": true, "anisotropy_field_T": 5.8, "magnetic_hardness_parameter": 2.66, "bound_on_the_energy_product_kJ_per_m3": 34, "spin_magnetisation_T": 0.41, "orbital_moments_μB": {"spins along [0.92 0 1]": {"Y": -0.002, "Mn": 0.024}, "spins along [−0.11 0 1]": {"Y": -0.004, "Mn": 0.002}}}, "ground_state": {"method": "r²SCAN", "program": "dft", "energy_above_hull_meV_per_atom": 67, "magnetic_order": "ferromagnetic"}, "notes_on_the_results": {"notes": ["Spin–orbit coupling is added to the collinear state by second variation. In r²SCAN the spin moments within atomic spheres are Mn 1.63, B −0.15, C −0.18 μB.", "The easiest direction is [0.92 0 1]. Spins along [−0.11 0 1] cost 0.287 meV per magnetic atom more, and along b, the hardest, 0.339. The barrier between the first two is K = 0.95 MJ/m³, to within about 0.01 from the k-points and how they are summed.", "In meV per magnetic atom, the energy along [−0.11 0 1] less that along [0.92 0 1] is made of +0.291 from spin–orbit coupling in second variation with smearing, +0.007 from removing the smearing and −0.011 from the dipolar fields between the atoms (without a sample's shape). Half the change in each element's spin–orbit energy is Y +0.028, Mn +0.264, B +0.001, C +0.000. That splits what two elements cause together equally between them, and would add up to the first part if second order were exact.", "Orbital moments are means over a site's atoms, projected on orthogonalised (Löwdin) atomic orbitals, in second variation, and positive where parallel to the atom's spin.", "The dipolar part is summed over the spin density of the run without spin–orbit coupling. It leaves out each atom's field on itself, taking an atom to be all the points that lie nearest to it. With touching spheres as the atoms, it would be −0.013 meV per magnetic atom, in place of −0.011.", "In its projected form, r²SCAN sees the spin density only along the direction that is being tested, so a tilt of the spins away from that direction has no exchange field.", "The finest k-mesh has 3,600 points. The directions' energies are summed on it by tetrahedra, which have no smearing but converge more slowly with the k-mesh. The density, the spin and orbital moments and the elements' shares have a Gaussian smearing of 0.1 eV. The PAW data and the cutoff, of 528 eV, are the defaults of the DFT code."]}, "run_times": {"this_property": ["r²SCAN single point (7 atoms, 450 k-points, spin-polarised): 30 s on 4 vCPUs (Intel Xeon).", "NumPy and SciPy, dipolar sum over the spin density: 4 s on 4 vCPUs (Intel Xeon).", "r²SCAN single point with force-theorem magnetic anisotropy, continued from the converged state (7 atoms, 450 k-points, 3,600-point k-mesh for the non-self-consistent bands, spin-polarised): 4.3 min on 4 vCPUs (Intel Xeon).", "Together these used 19 vCPU-minutes."]}}